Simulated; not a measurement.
{"formula": "Sr6CaHf(BO3)6", "space_group": "R-3", "property": "Seebeck coefficient against doping and temperature", "of": {"carriers": "electrons"}, "method": {"name": "Boltzmann equation at a constant relaxation time, on r²SCAN's bands with spin–orbit coupling", "program": "The DFT code and BoltzTraP2 26.3.1", "known_error": "In our only tests with gaps over 1 eV in r²SCAN, on three oxides and TiCoSb, whose gaps reach 2.2 eV, it fell short of all 14 measured coefficients, typically by a third."}, "notes": ["BoltzTraP2 interpolated the bands from 48 k-points that symmetry leaves distinct, and misses further points near the edges by about 2 meV.", "Each mass is that of one parabolic band with as many electrons and the same conductivity or Seebeck coefficient.", "The values without an axis are for grains of all orientations side by side.", "While one sign of carrier conducts, the coefficient depends on how the relaxation time changes with energy, and not on its length. The second set of values has scattering in proportion to the density of states, which in doped crystals missed measurements by more, nearly always falling short, and sometimes had the wrong sign.", "The highest power factor is sought among the dopings of 10¹⁷ to 10²¹ per cm³ that give the coefficient the carriers' own sign, and leave the Fermi level within 0.5 eV of the gap.", "Doping only moves the Fermi level in the static crystal's bands, which is crude at 10²¹ per cm³. Phonon drag and polarons are left out, and whether the crystal can be so doped or so heated isn't calculated.", "The remaining notes are on the crystal's structure and ground state.", "The gap in r²SCAN is typically 20 to 30% too narrow, by our tests."], "values": {"net_doping_per_cm3": [1e+18, 1e+19, 1e+20, 1e+21], "seebeck_coefficient_microvolt_per_K": {"300 K": [-510, -315, -145, -56], "600 K": [-650, -452, -261, -100], "900 K": [-719, -521, -325, -140]}, "seebeck_coefficient_with_scattering_by_density_of_states_microvolt_per_K": {"300 K": [-436, -242, -67, 59], "600 K": [-568, -370, -177, -12], "900 K": [-650, -452, -255, -75]}, "seebeck_coefficient_by_axis_microvolt_per_K": {"a": {"300 K": [-511, -316, -146, -55], "600 K": [-650, -452, -261, -100], "900 K": [-719, -521, -324, -140]}, "c": {"300 K": [-509, -314, -144, -56], "600 K": [-649, -452, -261, -101], "900 K": [-719, -521, -325, -141]}}, "conductivity_over_relaxation_time_1e18_per_ohm_m_s": {"300 K": [0.019, 0.18, 1.5, 5.7], "600 K": [0.0071, 0.07, 0.64, 3.6], "900 K": [0.0035, 0.035, 0.34, 2.4]}, "conductivity_over_relaxation_time_by_axis_1e18_per_ohm_m_s": {"a": {"300 K": [0.02, 0.2, 1.6, 6.2], "600 K": [0.0077, 0.077, 0.7, 3.9], "900 K": [0.0039, 0.038, 0.37, 2.6]}, "c": {"300 K": [0.015, 0.15, 1.2, 4.6], "600 K": [0.0057, 0.057, 0.52, 2.9], "900 K": [0.0029, 0.028, 0.27, 2.0]}}, "fermi_level_above_the_conduction_band_bottom_eV": {"300 K": [-0.09, -0.03, 0.04, 0.15], "600 K": [-0.28, -0.16, -0.04, 0.1], "900 K": [-0.5, -0.33, -0.15, 0.05]}, "conductivity_mass_in_electron_masses": {"300 K": [1.5, 1.6, 1.9, 5.0], "600 K": [4.0, 4.0, 4.4, 7.8], "900 K": [8.0, 8.0, 8.4, 12]}, "seebeck_mass_in_electron_masses": {"300 K": [1.1, 1.1, 1.3, 1.9], "600 K": [1.7, 1.7, 1.7, 1.8], "900 K": [1.9, 1.9, 1.9, 1.8]}, "highest_power_factor_over_relaxation_time_1e10_W_per_m_K2_s": {"300 K": 3.1, "600 K": 5.2, "900 K": 5.3}, "doping_at_that_power_factor_per_cm3": {"300 K": 9e+19, "600 K": 3e+20, "900 K": 5e+20}, "seebeck_coefficient_at_that_power_factor_microvolt_per_K": {"300 K": -150, "600 K": -181, "900 K": -193}, "gap_of_these_bands_eV": 5.28}, "structure": {"cell": {"a": 12.291, "c": 9.325}, "sites": [["Sr", "18f", 0.0362, 0.4666, 0.3128], ["Ca", "3a", 0, 0, 0], ["Hf", "3b", 0, 0, 0.5], ["B", "18f", 0.0597, 0.1961, 0.2376], ["O", "18f", 0.0068, 0.2641, 0.1906], ["O", "18f", 0.0345, 0.8669, 0.1538], ["O", "18f", 0.0437, 0.1587, 0.3825]], "relaxed_in": "r²SCAN", "starting_structure": "a calculated one from the Materials Cloud three-dimensional crystals database, as copied in the data set Massive Atomic Diversity"}, "ground_state": {"method": "r²SCAN", "program": "dft", "energy_above_hull_meV_per_atom": 0, "magnetic_order": "none"}, "notes_on_the_results": {"notes": ["The bands have a gap of 5.28 eV, against a gap of 5.31 eV without spin–orbit coupling.", "Within 0.3 eV of their bottom, the conduction bands have minima at Γ (one valley), at Γ (one valley, 0.14 eV higher) and at Γ (one valley, 0.27 eV higher)."]}, "run_times": {"this_property": ["r²SCAN+SOC single point with band energies, 2 runs (32 atoms, 3×3×3 k-mesh): 31 s (bands at 19 k-points) and 75 s (bands at 65 k-points) on 16 vCPUs (AMD EPYC).", "BoltzTraP2, band interpolation and Boltzmann transport (32 atoms, 21 bands, 48 irreducible k-points): 4 s on 4 vCPUs (AMD EPYC).", "BoltzTraP2, band interpolation and search for valleys (32 atoms, 21 bands, 48 irreducible k-points): 2 s on 4 vCPUs (AMD EPYC).", "Together these used 29 vCPU-minutes."]}}